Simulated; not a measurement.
{"formula": "Mn6Ni16P7", "space_group": "Fm-3m", "property": "optical response and colour of a metal", "method": {"name": "r²SCAN", "program": "dft", "known_error": "In our tests on 21 metals, its reflectance near 633 nm missed the measured one by 4 percentage points in the median, but by 19 to 28 in copper, TiN and AuAl₂, and in an earlier test by 38 in VN."}, "notes": ["The spectrum is that of independent particles, without local fields or spin–orbit coupling. The free electrons' damping isn't calculated, but taken as 0.1 eV. The transitions between bands are smeared by 0.1 eV, and their lifetimes, which would smooth peaks and dips, are left out.", "A reflectance is a flat surface's at normal incidence, and the colour is that of its mirror reflection in daylight. They and ε are means over polarisations. The film is free-standing and has that mean ε, and the sunlight is AM1.5G. The sphere is far smaller than the wavelength, and a value for a range is a mean over photon energy.", "These are the figures of the magnetic order that is given, and can change much with that order. The plasma energy and colour can be far off if the moments are false. Its magnetic order, with its orbitals, has less symmetry than the structure, and so adds to any difference between polarisations. Domains, or warmth, would average that part out.", "The lowest plasmon is taken as the first energy at which ε₁ rises through zero with an ε₂ under 2, or under 5 if that zero is sharp. The strongest peak of energy loss can lie far higher. Over 8 eV ε₁ often grazes zero, so the plasmon can be many eV wide, and another zero could have counted. Its energy hasn't been tested against measurement.", "The remaining notes are on the crystal's structure and ground state.", "r²SCAN can give a metal moments that are too large, or that the real one lacks, and can choose the wrong order."], "caution": "The crystal's structure or ground state is in some doubt; see the notes after the results.", "values": {"unscreened_plasma_energy_of_free_electrons_eV": 1.36, "polarisation_of_plasmon_and_onset": "in the direction in which the crystal conducts best", "lowest_plasmon_eV": 20.98, "interband_onset_eV": null, "reflectance_percent": {"450 nm": 51, "550 nm": 52, "633 nm": 54, "650 nm": 54}, "permittivity_at_633_nm": {"ε1": 1.3, "ε2": 22}, "interband_ε2": {"0.5 eV": 72, "0.75 eV": 60, "1 eV": 48, "1.25 eV": 36, "1.5 eV": 30, "2 eV": 21, "3 eV": 14, "5 eV": 7.4}, "colour_CIELAB": {"L*": 78, "a*": 1, "b*": 1, "C*": 1}, "sunlight_absorbed_by_an_opaque_piece_percent": 43, "daylight_through_a_10_nm_film_percent": 23, "width_of_hyperbolic_range_eV": null, "absorption_of_a_small_sphere_in_water_um2_per_um3": {"400 to 700 nm": 15, "700 to 1350 nm": 4.5}, "mean_interband_ε2_from_800_to_2500_nm": 48}, "structure": {"cell": {"a": 10.914}, "sites": [["Mn", "24e", 0.3084, 0, 0], ["Ni", "32f", 0.1169, 0.1169, 0.1169], ["Ni", "32f", 0.3353, 0.3353, 0.3353], ["P", "4a", 0, 0, 0], ["P", "24d", 0, 0.25, 0.25]], "relaxed_in": "r²SCAN", "starting_structure": "a measured one from the Crystallography Open Database"}, "ground_state": {"method": "r²SCAN", "program": "dft", "energy_above_hull_meV_per_atom": 0, "magnetic_order": "antiferromagnetic"}, "notes_on_the_results": {"notes": ["The free electrons' plasma energy is 1.36 eV (1.5 at 5° from a, 1.5 at 5° from b and 1.1 along c). The plasmon is given for light polarised in the direction in which the crystal conducts best. That polarisation's ε₁ first rises through zero at 1.41 eV, but with an ε₂ of 28 that is too damped to count as a plasmon. The lowest zero that is sharp, or has little loss, is the plasmon at 20.98 eV.", "Up to 8 eV, the mean ε₂ of the transitions between bands has a local peak of 73 at 0.5 eV. For light polarised in the direction in which the crystal conducts best, the ε₂ of the transitions between bands is already over 1 at 0.3 eV, the lowest energy that is looked at, so no onset is given. A clear window, in which it stays under 1 just above the plasmon, is looked for only where the plasmon lies under 5 eV.", "At 633 nm, by axis, ε is −0.23 + 24i along c, 2.1 + 20i along b and 2.1 + 20i along a. Depending on the polarisation, the reflectance runs from 52 to 57%, a contrast of 4 points by the unrounded values.", "The absorption of a small sphere of it in water has no strong, clear peak between 0.5 and 5 eV, but rises to 60 μm² per μm³ by 5 eV. The sphere's plasmon needs ε₁ near −3.5 and a small ε₂.", "From 3.78 eV to 4.47 eV, ε₁ is negative for one polarisation and positive for another, and that is the widest of several such stretches. But to count as hyperbolic it has to be larger in size than ε₂ in both, and no such range is 0.05 eV wide. Within that stretch it comes nearest at 3.96 eV, where ε is −0.99 + 9.4i along a and 0.99 + 9.5i along c.", "The order of its spins splits polarisations that the structure makes alike, so its contrast between polarisations and any hyperbolic range may owe something to that order, and aren't given as values.", "The remaining notes are on the crystal's structure and ground state.", "In its magnetic order, a distortion strains the crystal by up to 0.3% and shifts atoms by up to 0.08 Å, which is averaged out in the structure that is given."]}, "run_times": {"this_property": ["r²SCAN single point with independent-particle optics (58 atoms, 256 k-points, 847 bands, k·p interpolation between the k-points, spin-polarised): 10 min on 32 vCPUs (AMD EPYC)."]}}